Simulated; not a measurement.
{"formula": "Pb3O2(SO4)", "space_group": "Cmcm", "property": "dielectric response", "method": {"name": "r²SCAN perturbation theory for the field, and r²SCAN+rVV10 finite displacements for the vibrations, at 0 K", "program": "dft", "known_error": "In our tests of r²SCAN on salts of Pb or Bi, without spin–orbit coupling, no electronic permittivity under 10 was compared with a measurement."}, "notes": ["The indices and the reflectance, at normal incidence, hold well below the gap and above the vibrations, and the polarisability is by Clausius and Mossotti's relation. A single permittivity is a mean over directions, and the single index and the reflectance follow from the mean electronic permittivity. The principal indices are listed lowest first, and the birefringence is their spread.", "Tensors have x along a and y in the plane of a and b, and a Born tensor is that of the atom at its site's listed position, with a row for each direction of the field. An element's sites are numbered in the structure's order.", "The listed frequencies are harmonic, at Γ and transverse, with each degenerate set given once, and a negative one is imaginary. Stability away from Γ wasn't calculated.", "The remaining notes are on the crystal's structure and ground state.", "The gap in r²SCAN+rVV10 is typically 20 to 30% too narrow, by our tests.", "With spin–orbit coupling a gap in r²SCAN+rVV10 is usually too narrow, so it needn't be nearer the real one than the gap without."], "caution": "The crystal's structure or ground state is in some doubt; see the notes after the results.", "structure": {"cell": {"a": 10.247, "b": 11.634, "c": 5.872}, "sites": [["Pb", "4c", 0, 0.1067, 0.25], ["Pb", "8g", 0.2439, 0.3949, 0.25], ["S", "4c", 0, 0.6363, 0.25], ["O", "8e", 0.1418, 0, 0], ["O", "8f", 0, 0.2922, 0.5434], ["O", "8g", 0.1197, 0.5635, 0.25]], "relaxed_in": "r²SCAN+rVV10", "starting_structure": "a calculated one from the Materials Project"}, "values": {"static_permittivity": null, "electronic_permittivity": 3.93, "ionic_permittivity": null, "refractive_index": 1.98, "principal_refractive_indices": [1.954, 1.967, 2.025], "birefringence": 0.071, "reflectance_below_the_gap": 0.108, "electronic_polarisability_Å3_per_formula_unit": 20.6, "static_permittivity_tensor": null, "electronic_permittivity_tensor": [[3.87, 0, 0], [0, 3.82, 0], [0, 0, 4.1]], "born_charges_e": [{"site": "Pb1", "mean": 2.94, "tensor": [[2.61, 0, 0], [0, 2.67, 0], [0, 0, 3.54]]}, {"site": "Pb2", "mean": 2.78, "tensor": [[2.8, 0.32, 0], [0.41, 2.53, 0], [0, 0, 3.02]]}, {"site": "S", "mean": 4.34, "tensor": [[5.02, 0, 0], [0, 3.92, 0], [0, 0, 4.06]]}, {"site": "O1", "mean": -2.47, "tensor": [[-2.35, 0, 0], [0, -1.82, 0.12], [0, 0.43, -3.26]]}, {"site": "O2", "mean": -1.9, "tensor": [[-1.46, 0, 0], [0, -1.93, -0.76], [0, -0.8, -2.3]]}, {"site": "O3", "mean": -2.05, "tensor": [[-2.8, 1.42, 0], [1.33, -2.07, 0], [0, 0, -1.26]]}], "infrared_active_frequencies_cm-1": [-105, 26, 34, 50, 78, 84, 112, 130, 145, 149, 219, 345, 356, 389, 430, 493, 570, 581, 621, 998, 1074, 1090, 1128], "permittivity_that_each_adds": null, "other_optical_frequencies_cm-1": [-91, -87, -40, 15, 17, 31, 61, 63, 69, 88, 92, 109, 110, 119, 129, 135, 157, 281, 297, 310, 336, 360, 410, 410, 416, 440, 481, 578, 589, 623, 999, 1036, 1096, 1129], "highest_polar_longitudinal_frequency_cm-1": 1167}, "ground_state": {"method": "r²SCAN+rVV10", "program": "dft", "energy_above_hull_meV_per_atom": 49, "magnetic_order": "none"}, "notes_on_the_results": {"notes": ["The static permittivity is too unsure to count as a result. A vibration at Γ is imaginary, at 105i cm⁻¹, so in r²SCAN+rVV10 the crystal would distort, unless zero-point motion or heat holds it. The ions' response holds only at a minimum. Moving the atoms along the vibration at 105i cm⁻¹ would lower the space group to Cmc2_1. From the electrons and the real vibrations alone, the static permittivity would be 15.5 along a, 9.17 along b and 48.2 along c, with a mean of 24.3. That leaves out a polar vibration that came out imaginary or at zero, so a real crystal's value may be far higher for a field along that vibration's dipole.", "The lowest optical vibration's kinetic energy is 99% O, and the highest one's 56% O and 44% S.", "By site, the lowest vibration's kinetic energy is 67% O2 and 30% O3.", "The structure's symmetry forbids piezoelectricity.", "The remaining notes are on the crystal's structure and ground state.", "Another structure of this formula, a measured one (COD 8103588) in space group P2_1/m, lies 44 meV per atom below the crystal."]}, "run_times": {"this_property": ["r²SCAN+rVV10 finite-difference Γ-point phonons with their ground state (20 atoms, 32 k-points): 2.9 min on 16 vCPUs (Intel Xeon).", "r²SCAN DFPT permittivity and Born charges with their ground state (20 atoms, 32 k-points, further k-points of its own for the field's response): 20 s on 16 vCPUs (Intel Xeon).", "Together these used 52 vCPU-minutes."]}}